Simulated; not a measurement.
{"material": "amorphous SiO₂/largely crystalline HfO₂ with an oxide layer of 75% La and 25% B", "family": "dipole layers between amorphous silica and largely crystalline hafnia", "design": {"dopant": "B", "codopant": "La", "share": 75}, "added_cations_1e14_per_cm2": {"B": 1.81, "La": 5.44}, "method": "Learned potentials made this structure. NEP89 quenched the two films, and PET-MAD relaxed them, and then, with every mass set to 25 u, melted the middle of the stack at 5000 K, held it at 3200 K for 4.5 ps, cooled it to 1400 K in 9 ps and then to 100 K, and relaxed it. r²SCAN at 500 eV (PAW, Γ point, dipole correction) then relaxed it for up to 12 steps, towards 0.12 eV/Å. Atoms tagged 0 stayed where the potentials put them, and those tagged 2 moved as one body. The undoped stacks' and crystalline oxides' values were calculated beforehand in the DFT code, with the same PAW files. A threshold shift is the vacuum step of a blank, which is the same stack with a layer of HfO₂, less this stack's.", "check_against_measurements": "This method missed its check: for six elements, differences between mean shifts were 0.32 V off, where 0.25 was allowed and predicting no change gives 0.44. That supports a large change's direction, and not its size. The other quantities are unchecked.", "limits": "There is no silicon channel, gate metal or fixed charge, and the layer was put at the interface by hand. The potentials have no explicit long-range electrostatics. PET-MAD's energies favour large dipoles more than r²SCAN's do, so it probably exaggerates differences between layers. The slab's free faces can set its gap. The melt's height is fixed by an assumed volume for each oxide, which the added thickness mostly repeats.", "note": "This is one small glass. Its step scatters from glass to glass by 0.6 to 1.2 V, depending on the layer, so only the mean of many is a prediction. A state's shares are as the DFT code divides it among the atoms, and another division would give other shares.", "zero_of_the_shifts": "The blank only adds HfO₂ to HfO₂, which should shift nothing, yet its vacuum step lies 0.26 ± 0.05 V from that of the stack with no layer, for an unknown cause. So the zero of these shifts is unsure by about that much, and those from the blank were mostly more negative than the measured ones.", "threshold_shift_of_all_cells_V": {"mean": -0.609, "standard_error": 0.068, "cells": 127, "mean_from_the_stack_with_no_layer": -0.345}, "r2SCAN": {"vacuum_step_hafnia_less_silica_eV": -1.359, "slab_gap_eV": 3.505, "highest_filled_state_shares": {"Si": 0.0, "O": 0.81, "Hf": 0.01, "La": 0.18, "B": 0.0}, "lowest_empty_state_shares": {"Si": 0.0, "O": 0.45, "Hf": 0.53, "La": 0.02, "B": 0.0}, "threshold_shift_V": -0.482, "largest_force_left_eV_per_angstrom": 0.075, "dopants": {"B": {"effective_coordination_number": 2.98, "oxygen_bond_angstrom": 1.379, "share_of_its_oxygens_on_Si": 0.0, "share_of_its_oxygens_on_Hf": 0.5}, "La": {"effective_coordination_number": 4.26, "oxygen_bond_angstrom": 2.36, "share_of_its_oxygens_on_Si": 0.44, "share_of_its_oxygens_on_Hf": 0.39}}, "Si_O_Si_bridges": 44, "oxygens_on_one_Si": 8, "O_O_bonds": 0}, "structure_from_the_learned_potentials": {"cell_angstrom": [10.5, 10.5, 29.0], "elements": "Si O O O O Si Si O O O Si O Si O O Si Si O Si Si O O O O O O O Si O O Si O O O O O O O Si O Si Si O O Si O Si O O O O Si O O O O Si O O O Si O O Si O O Si O O Si Si Si O O O O Hf O O Hf Hf O O O O O Hf O O O O O Hf O O O Hf O O O O O O Hf O O Hf Hf Hf O O O O O Hf O O Hf Hf Hf O O Hf O O Hf O O O O Hf Hf O O Hf O Hf O Hf Hf O Hf Hf O La O B O B La O La La O O O La O O O O O O La", "tags": "11111010010010001101010101001101001111001001101010010010000111100101101111211121121112111212112221221111212212122111111222222121212211222212222211111111111111111111", "positions_angstrom": [[9.874, 2.783, 12.12], [5.732, 2.35, 15.944], [1.825, 6.408, 11.866], [6.447, 4.294, 12.386], [0.456, 4.036, 12.03], [1.683, 9.349, 5.767], [9.188, 6.88, 9.481], [3.358, 4.165, 8.363], [4.925, 0.256, 5.524], [8.417, 8.13, 10.157], [9.61, 0.079, 5.951], [5.833, 0.377, 7.991], [3.791, 1.376, 11.156], [0.012, 7.313, 8.643], [5.95, 8.423, 5.195], [5.747, 9.278, 8.261], [7.939, 1.872, 9.864], [3.873, 5.52, 20.129], [7.364, 8.308, 6.039], [6.076, 2.735, 12.044], [2.105, 6.207, 7.61], [0.019, 1.301, 12.01], [8.967, 1.576, 5.773], [6.729, 9.067, 12.054], [4.511, 8.769, 7.316], [5.918, 8.92, 9.786], [7.072, 8.589, 7.622], [4.584, 9.181, 5.722], [7.951, 0.238, 10.184], [2.449, 0.839, 11.846], [1.116, 0.447, 8.072], [4.42, 2.599, 12.032], [8.209, 4.13, 6.463], [3.106, 8.949, 5.044], [6.382, 6.462, 14.073], [4.25, 5.758, 12.512], [6.524, 2.403, 10.497], [4.826, 0.155, 11.344], [8.014, 2.541, 6.695], [8.266, 6.064, 8.364], [5.394, 3.934, 16.056], [0.682, 6.831, 7.238], [0.907, 7.991, 6.16], [0.738, 9.307, 12.064], [5.099, 9.324, 12.234], [1.533, 2.036, 8.057], [7.345, 9.264, 10.555], [8.243, 2.182, 8.267], [1.41, 4.946, 9.782], [2.145, 10.183, 7.079], [6.48, 2.259, 6.287], [1.016, 0.194, 11.342], [10.131, 0.107, 7.509], [10.202, 5.732, 6.582], [6.561, 1.73, 13.207], [7.892, 6.78, 5.87], [8.597, 5.654, 6.814], [3.987, 2.076, 7.097], [8.492, 9.428, 5.632], [9.773, 6.059, 10.777], [5.584, 5.296, 13.342], [3.615, 6.366, 9.92], [8.997, 2.764, 10.727], [5.31, 1.259, 6.728], [0.48, 10.253, 5.073], [3.569, 1.845, 9.646], [3.064, 2.584, 8.295], [1.075, 0.075, 9.683], [3.992, 8.196, 11.76], [2.675, 5.5, 8.93], [3.422, 6.712, 11.51], [0.704, 5.384, 11.163], [1.932, 0.033, 18.397], [5.441, 3.335, 18.575], [1.968, 9.318, 22.142], [9.061, 10.129, 14.917], [7.234, 9.479, 18.528], [7.047, 5.522, 20.126], [8.967, 9.318, 22.141], [3.804, 9.583, 18.484], [2.043, 6.845, 19.788], [3.718, 8.992, 23.955], [3.725, 8.087, 20.087], [1.89, 5.415, 18.384], [0.145, 0.172, 20.254], [1.964, 1.345, 21.941], [0.17, 4.166, 18.472], [0.176, 5.496, 20.267], [2.536, 7.403, 15.552], [5.467, 4.066, 22.141], [7.189, 9.478, 16.289], [8.968, 4.07, 22.144], [5.467, 7.063, 19.946], [5.548, 0.295, 18.414], [3.717, 1.299, 23.895], [0.216, 6.551, 23.906], [3.719, 10.431, 22.424], [0.175, 2.712, 20.01], [7.218, 6.55, 23.9], [1.968, 4.07, 22.14], [0.37, 7.998, 19.768], [7.288, 0.194, 20.264], [3.739, 0.233, 20.264], [5.46, 1.677, 19.886], [0.22, 3.74, 23.954], [8.972, 0.256, 18.214], [5.467, 7.846, 23.531], [0.216, 10.433, 22.426], [7.336, 4.129, 18.638], [7.216, 3.74, 23.956], [3.612, 2.68, 20.146], [0.216, 8.994, 23.954], [8.965, 1.346, 21.944], [2.564, 7.896, 17.93], [3.485, 4.072, 18.677], [7.216, 8.061, 20.096], [7.276, 2.724, 20.147], [8.969, 1.57, 19.819], [9.011, 6.883, 19.782], [8.967, 7.846, 23.532], [8.968, 6.597, 21.947], [3.719, 6.55, 23.903], [5.467, 2.594, 23.53], [5.465, 1.345, 21.945], [0.217, 1.3, 23.897], [1.896, 1.512, 19.821], [7.216, 8.991, 23.955], [5.522, 8.113, 18.14], [5.465, 6.593, 21.947], [8.902, 8.253, 18.26], [8.967, 2.595, 23.53], [1.966, 7.847, 23.535], [3.948, 9.847, 16.453], [8.939, 5.512, 18.309], [0.218, 5.185, 22.432], [5.468, 9.316, 22.139], [3.718, 5.184, 22.43], [7.218, 1.299, 23.902], [0.088, 9.5, 18.427], [7.218, 5.182, 22.429], [1.966, 6.597, 21.95], [1.968, 2.595, 23.527], [7.219, 10.433, 22.428], [3.717, 3.741, 23.955], [0.392, 8.339, 14.11], [8.702, 7.855, 15.298], [1.986, 7.986, 16.656], [0.145, 6.123, 14.225], [8.315, 9.14, 15.524], [8.825, 5.567, 15.351], [8.89, 2.936, 18.183], [7.944, 1.62, 14.987], [4.01, 1.15, 14.811], [9.131, 2.975, 13.543], [4.957, 4.35, 14.521], [6.753, 4.663, 16.636], [1.943, 4.66, 15.136], [4.044, 4.521, 16.773], [2.433, 2.565, 14.853], [1.912, 2.876, 18.225], [0.069, 4.374, 16.442], [0.8, 8.703, 16.601], [4.84, 9.527, 13.809], [5.116, 8.056, 15.614]]}, "structure_after_r2SCAN": {"cell_angstrom": [10.5, 10.5, 29.0], "elements": "Si O O O O Si Si O O O Si O Si O O Si Si O Si Si O O O O O O O Si O O Si O O O O O O O Si O Si Si O O Si O Si O O O O Si O O O O Si O O O Si O O Si O O Si O O Si Si Si O O O O Hf O O Hf Hf O O O O O Hf O O O O O Hf O O O Hf O O O O O O Hf O O Hf Hf Hf O O O O O Hf O O Hf Hf Hf O O Hf O O Hf O O O O Hf Hf O O Hf O Hf O Hf Hf O Hf Hf O La O B O B La O La La O O O La O O O O O O La", "tags": "11111010010010001101010101001101001111001001101010010010000111100101101111211121121112111212112221221111212212122111111222222121212211222212222211111111111111111111", "positions_angstrom": [[9.851, 2.751, 12.105], [5.518, 2.168, 15.733], [1.755, 6.453, 11.803], [6.399, 4.285, 12.166], [0.473, 3.974, 11.975], [1.683, 9.349, 5.767], [9.189, 6.864, 9.47], [3.358, 4.165, 8.363], [4.925, 0.256, 5.524], [8.452, 8.119, 10.159], [9.61, 0.079, 5.951], [5.833, 0.377, 7.991], [3.787, 1.311, 11.104], [0.012, 7.313, 8.643], [5.95, 8.423, 5.195], [5.747, 9.278, 8.261], [7.918, 1.846, 9.833], [3.679, 5.488, 19.764], [7.364, 8.308, 6.039], [6.084, 2.695, 11.899], [2.105, 6.207, 7.61], [0.017, 1.284, 11.967], [8.967, 1.576, 5.773], [6.756, 9.055, 12.02], [4.511, 8.769, 7.316], [5.941, 8.862, 9.769], [7.072, 8.589, 7.622], [4.584, 9.181, 5.722], [7.96, 0.216, 10.142], [2.459, 0.797, 11.845], [1.116, 0.447, 8.072], [4.439, 2.499, 11.992], [8.209, 4.13, 6.463], [3.106, 8.949, 5.044], [6.136, 6.371, 13.886], [4.061, 5.575, 12.359], [6.463, 2.365, 10.341], [4.796, 0.066, 11.19], [8.014, 2.541, 6.695], [8.266, 6.064, 8.364], [5.239, 3.763, 15.791], [0.682, 6.831, 7.238], [0.907, 7.991, 6.16], [0.739, 9.276, 11.957], [5.124, 9.301, 12.147], [1.533, 2.036, 8.057], [7.368, 9.246, 10.522], [8.243, 2.182, 8.267], [1.414, 4.944, 9.781], [2.145, 10.183, 7.079], [6.48, 2.259, 6.287], [1.019, 0.186, 11.308], [10.131, 0.107, 7.509], [10.202, 5.732, 6.582], [6.701, 1.702, 12.985], [7.892, 6.78, 5.87], [8.597, 5.654, 6.814], [3.987, 2.076, 7.097], [8.492, 9.428, 5.632], [9.725, 5.991, 10.746], [5.429, 5.164, 13.137], [3.593, 6.432, 9.863], [8.93, 2.74, 10.746], [5.31, 1.259, 6.728], [0.48, 10.253, 5.073], [3.548, 1.819, 9.624], [3.064, 2.584, 8.295], [1.098, 0.074, 9.663], [4.04, 8.11, 11.796], [2.675, 5.5, 8.93], [3.356, 6.701, 11.452], [0.667, 5.362, 11.151], [1.732, -0.018, 18.064], [5.255, 3.294, 18.222], [1.774, 9.304, 21.77], [8.932, 9.962, 14.682], [7.035, 9.433, 18.183], [6.854, 5.494, 19.773], [8.772, 9.304, 21.769], [3.594, 9.531, 18.165], [1.858, 6.801, 19.423], [3.524, 8.978, 23.583], [3.54, 8.056, 19.761], [1.704, 5.364, 18.027], [-0.067, 0.141, 19.884], [1.77, 1.332, 21.569], [-0.015, 4.138, 18.097], [-0.008, 5.475, 19.905], [2.324, 7.317, 15.217], [5.273, 4.053, 21.769], [7.007, 9.41, 15.982], [8.774, 4.056, 21.772], [5.276, 7.022, 19.588], [5.338, 0.234, 18.073], [3.523, 1.285, 23.523], [0.022, 6.537, 23.533], [3.525, 10.417, 22.052], [-0.022, 2.683, 19.636], [7.023, 6.536, 23.528], [1.774, 4.056, 21.767], [0.194, 7.961, 19.394], [7.101, 0.171, 19.896], [3.539, 0.216, 19.911], [5.265, 1.644, 19.518], [0.026, 3.726, 23.582], [8.766, 0.228, 17.82], [5.273, 7.832, 23.159], [0.022, 10.419, 22.053], [7.165, 4.085, 18.297], [7.022, 3.726, 23.584], [3.42, 2.653, 19.788], [0.022, 8.98, 23.582], [8.771, 1.332, 21.572], [2.417, 7.809, 17.589], [3.29, 4.036, 18.315], [7.012, 8.033, 19.75], [7.095, 2.692, 19.79], [8.778, 1.535, 19.439], [8.824, 6.847, 19.422], [8.772, 7.832, 23.159], [8.774, 6.584, 21.575], [3.524, 6.536, 23.531], [5.272, 2.581, 23.158], [5.271, 1.331, 21.572], [0.023, 1.286, 23.525], [1.704, 1.488, 19.45], [7.021, 8.977, 23.583], [5.329, 8.059, 17.788], [5.271, 6.579, 21.575], [8.707, 8.221, 17.928], [8.773, 2.581, 23.158], [1.772, 7.833, 23.162], [3.66, 9.753, 16.151], [8.746, 5.46, 17.978], [0.024, 5.171, 22.06], [5.274, 9.303, 21.766], [3.524, 5.17, 22.057], [7.024, 1.285, 23.529], [-0.117, 9.466, 18.075], [7.024, 5.168, 22.057], [1.772, 6.584, 21.578], [1.773, 2.581, 23.154], [7.024, 10.419, 22.055], [3.523, 3.727, 23.582], [0.169, 8.234, 13.877], [8.432, 7.693, 15.014], [1.815, 7.907, 16.334], [-0.082, 6.01, 13.811], [8.12, 8.99, 15.239], [8.607, 5.38, 14.894], [8.696, 2.879, 17.79], [7.835, 1.46, 14.902], [3.696, 1.079, 14.601], [9.114, 2.988, 13.524], [4.888, 4.095, 14.226], [6.615, 4.501, 16.294], [1.725, 4.617, 14.725], [3.891, 4.458, 16.419], [2.133, 2.507, 14.577], [1.735, 2.826, 17.858], [-0.102, 4.371, 16.102], [0.63, 8.623, 16.302], [4.853, 9.604, 13.692], [4.924, 7.971, 15.351]]}, "run_times": ["melt and quench of 2 cells with the learned potential PET-MAD, 64 runs (164 atoms): 2,073 to 5,187 s each on 4 vCPUs (AMD EPYC, Intel Xeon).", "r²SCAN relaxation, 127 runs (164 atoms): 141 to 1,256 s each on 16 vCPUs (AMD EPYC, Intel Xeon).", "HSE06 single point, 4 runs (164 atoms): 614 to 1,033 s each on 16 vCPUs (Intel Xeon)."]}